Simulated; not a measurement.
{"formula": "MgCdSn2P4", "space_group": "I-4", "property": "electric field gradients and quadrupole couplings", "method": {"name": "r²SCAN+rVV10", "program": "dft", "known_error": "In our tests on 74 crystals, 83 quadrupole couplings of various elements lay typically 10% from the measured ones, and within 25% four times in five, though small ones can be far off."}, "notes": ["The gradients are for atoms at rest. Vzz is the tensor's principal value of largest size. A coupling is the size of eQVzz/h, for the isotope's tabulated quadrupole moment Q (Stone, IAEA, INDC(NDS)-0833, 2021). A site's number counts its element's sites in the structure's order.", "Spin–orbit coupling is left out, which can move the gradients at and beside Sn. In our tests it moved some heavy elements' by next to nothing, and Bi's in Bi₂Se₃ by over half.", "The remaining notes are on the crystal's structure and ground state.", "The gap in r²SCAN+rVV10 is typically 20 to 30% too narrow, by our tests."], "values": {"sites": {"Mg": {"Vzz_1e21_V_per_m2": 0.43, "asymmetry": 0.0, "Vzz_axis": "along c", "isotope": "25Mg", "quadrupole_coupling_size_MHz": 2.06, "highest_NQR_line_MHz": 0.618}, "Cd": {"Vzz_1e21_V_per_m2": 1.84, "asymmetry": 0.0}, "Sn1": {"Vzz_1e21_V_per_m2": 0.34, "asymmetry": 0.0}, "Sn2": {"Vzz_1e21_V_per_m2": -0.33, "asymmetry": 0.0}, "P": {"Vzz_1e21_V_per_m2": -7.55, "asymmetry": 0.71}}}, "structure": {"cell": {"a": 5.9, "c": 11.491}, "sites": [["Mg", "2a", 0, 0, 0], ["Cd", "2c", 0, 0.5, 0.25], ["Sn", "2b", 0, 0, 0.5], ["Sn", "2d", 0, 0.5, 0.75], ["P", "8g", 0.2447, 0.2529, 0.6236]], "relaxed_in": "r²SCAN+rVV10", "starting_structure": "a calculated one from the Open Quantum Materials Database"}, "ground_state": {"method": "r²SCAN+rVV10", "program": "dft", "energy_above_hull_meV_per_atom": 0, "magnetic_order": "none"}, "run_times": {"this_property": ["r²SCAN+rVV10 single point with electric field gradients (8 atoms, 200 k-points): 29 s on 4 vCPUs (Intel Xeon)."]}}